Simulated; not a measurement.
{"formula": "KPtAgH6", "space_group": "P312", "property": "relaxed structure and formation energy", "method": {"name": "r²SCAN", "program": "dft", "known_error": "On compounds other than oxides and halides in our tests, it missed measured formation enthalpies by 0.06 eV per atom and volumes by 1.6% on average. Its competing phases and elements may have used any of our builds. Put on one zero, their energies agreed within 0.13 meV per atom in nine of ten, but about one magnetic run in fifty ended in another state."}, "notes": ["A learned potential took the relaxation's first steps, and DFT finished it. No distortion of lower symmetry was looked for, except any that an order of spins or orbitals brings, so the crystal may be unstable against one.", "The values with spin–orbit coupling rest on a further run, with no atom moved. All the others leave it out.", "The hull is built from a list of measured and predicted phases of these elements, in the same method. Most of those were relaxed by a learned potential and then loosely by DFT, which in a few left the potential's cell as it was.", "In our tests the cohesive energies of 22 transition metals missed by 0.4 eV per atom on average, and a compound carries its elements' errors in proportion.", "The formation energy leaves out zero-point energy, which matters with so much hydrogen.", "The formation energy is relative to bcc K, fcc Pt, fcc Ag and H₂ molecules.", "Our list of phases has no other structure of this formula, so none was compared.", "The gap in r²SCAN is typically 20 to 30% too narrow, by our tests."], "values": {"formation_energy_eV_per_atom": -0.203, "energy_above_hull_meV_per_atom": 49, "cohesive_energy_eV_per_atom": 2.8, "band_gap_eV": 2.27, "gap_is_direct": false, "least_direct_gap_eV": 3.07, "density_g_per_cm3": 4.84, "volume_Å3_per_atom": 13.26, "magnetic_order": "none", "formation_energy_with_spin_orbit_eV_per_atom": -0.204, "band_gap_with_spin_orbit_eV": 2.18, "least_direct_gap_with_spin_orbit_eV": 3.04, "dimensions_of_bonding": 3, "is_polar": false, "nearest_neighbours_Å": {"Pt–H": 1.65, "Ag–H": 2.08, "K–H": 2.59}, "neighbours": {"K": "6 H at 2.59 Å [KH₆ octahedron, angles 80 to 109°]", "Pt": "6 H at 1.65 Å and 3 Ag at 2.91 Å [PtH₆ octahedron]", "Ag": "6 H at 2.08 Å and 3 Pt at 2.91 Å", "H": "1 Pt at 1.65 Å, 1 Ag at 2.08 Å and 1 K at 2.59 Å"}, "shortest_distances_of_other_pairs_Å": {"K–Pt": 3.98, "K–Ag": 3.98}, "lowest_mixture_of_other_formulas": [{"formula": "K2PtH6", "space_group": "Fm-3m", "share_of_atoms": 0.5, "formation_energy_eV_per_atom": -0.484, "structure_is_from": "the Materials Project"}, {"formula": "H2", "share_of_atoms": 0.333}, {"formula": "PtAg2", "space_group": "P-3m1", "share_of_atoms": 0.167, "formation_energy_eV_per_atom": -0.057, "structure_is_from": "Alexandria"}], "energy_above_that_mixture_meV_per_atom": 49}, "structure": {"cell": {"a": 5.047, "c": 5.409}, "sites": [["K", "1a", 0, 0, 0], ["Pt", "1d", "1/3", "2/3", 0.5], ["Ag", "1f", "2/3", "1/3", 0.5], ["H", "6l", 0.0627, 0.4072, 0.3221]], "relaxed_in": "r²SCAN", "before_relaxation": {"source": "a calculated one from the Alexandria database", "space_group": "P312", "cell": {"a": 5.062, "c": 5.298}, "sites": [["K", "1a", 0, 0, 0], ["Pt", "1d", "1/3", "2/3", 0.5], ["Ag", "1f", "2/3", "1/3", 0.5], ["H", "6l", 0.0601, 0.4079, 0.3156]]}}, "notes_on_the_results": {"notes": ["Through its 6 H, Pt shares edges with 3 Ag. Through its 6 H, Ag shares edges with 3 Pt. That count leaves out K.", "No moments survive from a start with parallel spins.", "The band gap is indirect, from a point near k = (0, 0, 0.42) to a point near k = (0.33, 0.33, 0.42). The least direct gap lies at a point near k = (0.33, 0.33, 0.37). Here k is in the reciprocal axes of the conventional cell."]}, "run_times": {"relaxation_and_ground_state": ["The learned potential PET-MAD, first guess at the structure, which DFT may not use (9 atoms): 19 s on 4 vCPUs (Intel Xeon).", "r²SCAN single point, 3 runs (9 atoms): from 3 s (4×4×4 k-mesh) to 6 s (448 k-points) on 4 vCPUs, summing to 15 s.", "r²SCAN relaxation (9 atoms, 81 k-points, 6 steps): 8 s on 4 vCPUs (Intel Xeon).", "r²SCAN single point with band energies, 3 runs (9 atoms, 81 k-points): from 6 s (bands at 37 k-points) to 8 s (bands at 63 k-points) on 4 vCPUs (Intel Xeon), summing to 22 s.", "r²SCAN+SOC single point with band energies (9 atoms, 4×4×4 k-mesh, bands at 12 k-points): 8 s on 4 vCPUs (Intel Xeon).", "Together these used 4.8 vCPU-minutes."]}}